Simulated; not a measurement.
{"formula": "NiTi2O5", "space_group": "C2/c", "property": "phonon spectrum", "method": {"name": "harmonic phonons by finite displacements in r²SCAN+U", "program": "The DFT code for the forces and phonopy 4.13 for the interpolation, with our own scripts for the force constants and sums", "known_error": "In our tests of r²SCAN on magnetic insulators, mostly with a U, the highest optical frequency at Γ, without any longitudinal shift, was typically 1% from the measured one and at worst 35% (17 crystals), and the entropy, which lacks the spins' part, up to 22% too low (4)."}, "notes": ["The force constants are from frozen waves at 6 distinct wavevectors, on a superlattice that is at least 10 Å across.", "The LO–TO splitting is from Born charges and ε∞ found by perturbation theory with PBEsol+U, on the crystal as relaxed in PBEsol+U, with a U of 6.2 eV on Ni, so the longitudinal modes and the highest frequency are less sure than the rest.", "The optical frequencies at Γ are without the shift of the longitudinal modes.", "The sums over the modes are given whether or not the crystal survives to each temperature, and leave out anharmonicity, thermal expansion and the spins' part.", "An instability between the calculated wavevectors could be missed, as could a weak one to a uniform strain.", "The Debye temperature is that of a Debye spectrum with the same mean frequency, and can lie far from the usual one, which rests on the sound waves.", "The dispersion's lines are in the reciprocal axes of the conventional cell, and run from Γ up to the wave that doubles the primitive cell. A point with * is interpolated, which is least sure for the lowest branches, and can make a real mode imaginary. At ζ = 0 the longitudinal modes have their shift for that direction.", "Wavevectors q are in the reciprocal axes of the conventional cell.", "The remaining notes are on the crystal's structure and ground state.", "In our tests on oxides of divalent Mn or Ni, the gap in r²SCAN with a U was mostly too narrow, by up to 1.8 eV.", "r²SCAN+U can choose the wrong magnetic order, or give one to a crystal that really has none."], "structure": {"cell": {"a": 10.058, "b": 5.075, "c": 7.018, "beta": 110.77}, "sites": [["Ni", "4a", 0, 0, 0], ["Ti", "8f", 0.1339, 0.4853, 0.2213], ["O", "4e", 0, 0.2134, 0.25], ["O", "8f", 0.0857, 0.3525, 0.945], ["O", "8f", 0.1933, 0.1705, 0.6623]], "relaxed_in": "r²SCAN+U (U = 2.4 eV on Ni and 1.4 eV on Ti)", "starting_structure": "a calculated one from the Open Quantum Materials Database"}, "values": {"has_imaginary_modes": false, "highest_frequency_cm-1": 868, "optical_frequencies_at_gamma_cm-1": [146, 156, 162, 170, 183, 185, 204, 210, 231, 244, 260, 264, 266, 279, 286, 288, 291, 323, 333, 336, 375, 375, 397, 411, 411, 414, 429, 437, 445, 461, 467, 474, 479, 520, 538, 547, 548, 567, 587, 595, 620, 633, 719, 734, 773], "highest_longitudinal_frequency_at_gamma_cm-1": 861, "frequencies_at_zone_boundary_cm-1": {"q = (1, 0, 0)": [94, 114, 134, 144, 155, 156, 162, 185, 198, 234, 238, 245, 247, 251, 252, 277, 282, 290, 314, 324, 331, 332, 349, 358, 383, 402, 403, 403, 409, 410, 439, 444, 472, 478, 497, 499, 514, 537, 543, 548, 602, 605, 617, 621, 631, 709, 793, 868], "q = (0, 0, 1/2)": [100, 100, 107, 107, 173, 173, 183, 183, 187, 187, 233, 233, 258, 258, 271, 271, 276, 276, 302, 302, 332, 332, 357, 357, 382, 382, 419, 419, 434, 434, 447, 447, 462, 462, 505, 505, 525, 525, 546, 546, 585, 585, 630, 630, 717, 717, 784, 784], "q = (1/2, 1/2, 0)": [105, 135, 142, 143, 149, 157, 160, 178, 194, 207, 213, 220, 231, 251, 268, 275, 283, 284, 292, 305, 326, 336, 339, 353, 370, 377, 390, 400, 432, 432, 443, 451, 466, 489, 490, 503, 506, 523, 551, 557, 563, 599, 623, 672, 708, 735, 765, 784], "q = (1, 0, 1/2)": [118, 118, 142, 142, 166, 166, 176, 176, 217, 217, 245, 245, 259, 259, 276, 276, 289, 289, 310, 310, 328, 328, 361, 361, 392, 392, 412, 412, 431, 431, 442, 442, 450, 450, 477, 477, 512, 512, 540, 540, 603, 603, 621, 621, 694, 694, 836, 836], "q = (1/2, 1/2, 1/2)": [133, 141, 147, 149, 159, 160, 185, 187, 196, 203, 223, 230, 234, 236, 258, 268, 284, 300, 307, 309, 336, 336, 356, 362, 363, 382, 395, 415, 416, 426, 438, 449, 462, 467, 497, 501, 516, 519, 541, 541, 570, 595, 647, 651, 721, 730, 775, 786]}, "dispersion_cm-1": {"(ζ, 0, 0)": {"ζ = 0": [0, 0, 0, 146, 156, 162, 170, 183, 199, 204, 210, 239, 244, 260, 264, 279, 286, 288, 291, 323, 332, 336, 340, 375, 376, 411, 411, 412, 414, 437, 445, 461, 467, 474, 479, 490, 538, 547, 548, 563, 587, 595, 599, 620, 633, 719, 773, 862], "ζ = 1/2*": [70, 78, 135, 139, 147, 154, 170, 177, 193, 213, 239, 243, 248, 259, 260, 264, 273, 293, 298, 320, 328, 345, 351, 377, 381, 388, 396, 411, 421, 440, 440, 446, 458, 478, 488, 494, 522, 546, 554, 556, 590, 600, 602, 627, 635, 710, 784, 866], "ζ = 1": [94, 114, 134, 144, 155, 156, 162, 185, 198, 234, 238, 245, 247, 251, 252, 277, 282, 290, 314, 324, 331, 332, 349, 358, 383, 402, 403, 403, 409, 410, 439, 444, 472, 478, 497, 499, 514, 537, 543, 548, 602, 605, 617, 621, 631, 709, 793, 868]}, "(0, ζ, 0)": {"ζ = 0": [0, 0, 0, 146, 156, 162, 170, 183, 185, 207, 210, 231, 244, 262, 263, 266, 279, 288, 291, 311, 323, 333, 336, 375, 375, 397, 411, 412, 414, 429, 437, 452, 467, 474, 479, 520, 538, 541, 548, 567, 582, 587, 595, 633, 717, 734, 773, 780], "ζ = 1/2*": [98, 125, 143, 150, 152, 158, 165, 171, 191, 203, 218, 223, 232, 244, 258, 272, 282, 285, 301, 319, 325, 335, 336, 351, 362, 375, 389, 402, 421, 443, 446, 463, 469, 480, 500, 503, 509, 529, 533, 560, 572, 580, 624, 677, 714, 740, 765, 776], "ζ = 1": [94, 114, 134, 144, 155, 156, 162, 185, 198, 234, 238, 245, 247, 251, 252, 277, 282, 290, 314, 324, 331, 332, 349, 358, 383, 402, 403, 403, 409, 410, 439, 444, 472, 478, 497, 499, 514, 537, 543, 548, 602, 605, 617, 621, 631, 709, 793, 868]}, "(0, 0, ζ)": {"ζ = 0": [0, 0, 0, 146, 156, 170, 182, 183, 189, 204, 210, 233, 244, 260, 266, 279, 286, 288, 291, 304, 323, 336, 339, 375, 385, 411, 411, 413, 414, 437, 445, 461, 467, 474, 479, 517, 538, 547, 548, 558, 587, 595, 620, 633, 686, 719, 773, 786], "ζ = 1/4*": [54, 54, 101, 132, 147, 164, 177, 188, 195, 212, 222, 239, 241, 256, 261, 274, 283, 286, 297, 317, 320, 326, 339, 379, 380, 405, 406, 414, 433, 440, 441, 447, 467, 467, 498, 513, 519, 539, 551, 554, 586, 587, 625, 632, 699, 721, 778, 786], "ζ = 1/2": [100, 100, 107, 107, 173, 173, 183, 183, 187, 187, 233, 233, 258, 258, 271, 271, 276, 276, 302, 302, 332, 332, 357, 357, 382, 382, 419, 419, 434, 434, 447, 447, 462, 462, 505, 505, 525, 525, 546, 546, 585, 585, 630, 630, 717, 717, 784, 784]}}, "density_of_states": {"bin_width_cm-1": 50, "percent_of_modes": [0, 1, 6, 10, 9, 10, 9, 9, 10, 8, 8, 6, 4, 2, 3, 3, 1, 0]}, "mean_frequency_cm-1": 384, "mean_frequency_by_element_cm-1": {"Ni": 218, "Ti": 312, "O": 447}, "debye_temperature_of_the_mean_frequency_K": 737, "widest_gap_cm-1": 0, "zero_point_energy_meV_per_atom": 71.5, "vibrational_free_energy_meV_per_atom": {"50 K": 71, "100 K": 71, "200 K": 64, "298 K": 51, "600 K": -26, "1000 K": -182}, "vibrational_entropy_J_per_K_mol_atoms": {"50 K": 0.5, "100 K": 2.9, "200 K": 9.9, "298 K": 16.4, "600 K": 31.2, "1000 K": 43.3}, "isochoric_heat_capacity_J_per_K_mol_atoms": {"50 K": 1.5, "100 K": 6.1, "200 K": 14.2, "298 K": 18.5, "600 K": 23.0, "1000 K": 24.2}, "isochoric_specific_heat_at_298_K_J_per_g_K": 0.633, "mean_on_site_force_constant_N_per_m": {"Ni": 189, "Ti": 356, "O": 215}, "rms_displacement_along_one_axis_at_298_K_Å": {"Ni": 0.066, "Ti": 0.065, "O": 0.073}, "rms_displacement_along_one_axis_at_0_K_Å": {"Ni": 0.039, "Ti": 0.039, "O": 0.053}, "rms_displacement_by_axis_at_298_K_Å": {"Ni": {"a": 0.071, "b": 0.06, "c": 0.067}, "Ti": {"a": 0.061, "b": 0.067, "c": 0.066}, "O": {"a": 0.075, "b": 0.07, "c": 0.074}}}, "ground_state": {"method": "r²SCAN+U", "program": "dft", "energy_above_hull_meV_per_atom": 18, "magnetic_order": "antiferromagnetic"}, "notes_on_the_results": {"notes": ["The zone's boundary is listed only where a wave doubles the cell. The softest mode there has 57% of its kinetic energy on Ti, 26% on Ni and 17% on O, and moves the atoms mostly along c. Ti moves furthest.", "The spectrum has no gap wider than 6 cm⁻¹.", "The forces are those of its calculated antiferromagnetic order at 0 K."]}, "run_times": {"this_property": ["r²SCAN+U single point, 120 runs (spin-polarised): from 20 s (32 atoms, 60 k-points) to 1.8 min (64 atoms, 30 k-points) on 16 vCPUs (AMD EPYC), summing to 2.2 h.", "PBEsol+U single point (32 atoms, 36 k-points, spin-polarised): 20 s on 4 vCPUs (AMD EPYC).", "PBEsol+U single point (32 atoms, 120 k-points, spin-polarised): 24 s on 16 vCPUs (AMD EPYC).", "PBEsol+U relaxation (32 atoms, 36 k-points, spin-polarised, 6 steps): 25 s on 16 vCPUs (AMD EPYC).", "PBEsol+U single point with band energies, 3 runs (32 atoms, 120 k-points, spin-polarised): from 30 s (bands at 38 k-points) to 48 s (bands at 49 k-points) on 16 vCPUs (AMD EPYC), summing to 2.0 min.", "PBEsol+U DFPT permittivity and Born charges with their ground state (32 atoms, 50 k-points, 72-point k-mesh for the field's response in a reduced basis, spin-polarised): 9.9 min on 16 vCPUs (AMD EPYC).", "phonopy, phonon spectrum and thermal properties from given force constants (16 atoms): 9 s on 4 vCPUs (AMD EPYC).", "phonopy, phonon density of states from given force constants (16 atoms): 6 s on 4 vCPUs (AMD EPYC).", "phonopy, phonon dispersion from given force constants (16 atoms): 3 s on 4 vCPUs (AMD EPYC).", "Together these used 38 vCPU-hours."]}}